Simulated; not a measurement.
{"formula": "La2Rh4PdSn3", "space_group": "P-4m2", "property": "relaxed structure and formation energy", "method": {"name": "r²SCAN", "program": "dft", "known_error": "On alloys and other crystals with few anions or none in our tests, it missed measured formation enthalpies by 0.05 eV per atom and volumes by 1.5% on average. Its competing phases and elements may have used any of our builds. Put on one zero, their energies agreed within 0.13 meV per atom in nine of ten, but about one magnetic run in fifty ended in another state."}, "notes": ["A learned potential took the relaxation's first steps, and DFT finished it. No distortion of lower symmetry was looked for, except any that an order of spins or orbitals brings, so the crystal may be unstable against one.", "The values with spin–orbit coupling rest on a further run, with no atom moved. All the others leave it out.", "The hull is built from a list of measured and predicted phases of these elements, in the same method. Most of those were relaxed by a learned potential and then loosely by DFT, which in a few left the potential's cell as it was.", "In our tests the cohesive energies of 22 transition metals missed by 0.4 eV per atom on average, and a compound carries its elements' errors in proportion.", "The states at the Fermi level are averaged over about 0.1 eV.", "A label such as Rh1 counts that element's sites, in the structure's order.", "The formation energy is relative to double hcp La, fcc Rh, fcc Pd (ferromagnetic in r²SCAN, unlike the real metal; the moments lower that metal by about 10 meV per Pd atom) and grey Sn.", "Our list of phases has no other structure of this formula, so none was compared.", "r²SCAN puts grey tin, the reference for Sn, about 0.1 eV per atom too far below white tin, the metal (against the real difference in Mehl et al., arXiv:2010.07168). So a metal's formation energy can be about 0.1 eV too high for each Sn atom, as our fit to measured intermetallics also finds, with a wide scatter. That changes its energy above the hull only where elemental Sn is a competing phase."], "structure": {"cell": {"a": 4.132, "c": 12.311}, "sites": [["La", "2g", 0, 0.5, 0.2797], ["Rh", "1a", 0, 0, 0], ["Rh", "1b", 0.5, 0.5, 0], ["Rh", "2g", 0, 0.5, 0.6598], ["Pd", "1c", 0.5, 0.5, 0.5], ["Sn", "1d", 0, 0, 0.5], ["Sn", "2g", 0, 0.5, 0.8734]], "relaxed_in": "r²SCAN", "before_relaxation": {"source": "a calculated one from the Alexandria database", "space_group": "P-4m2", "cell": {"a": 4.137, "c": 12.483}, "sites": [["La", "2g", 0, 0.5, 0.2809], ["Rh", "1a", 0, 0, 0], ["Rh", "1b", 0.5, 0.5, 0], ["Rh", "2g", 0, 0.5, 0.6605], ["Pd", "1c", 0.5, 0.5, 0.5], ["Sn", "1d", 0, 0, 0.5], ["Sn", "2g", 0, 0.5, 0.872]]}}, "values": {"formation_energy_eV_per_atom": -0.737, "energy_above_hull_meV_per_atom": 66, "cohesive_energy_eV_per_atom": 5.09, "band_gap_eV": 0.0, "states_at_fermi_level_per_eV_per_atom": 0.52, "unenhanced_sommerfeld_coefficient_mJ_per_K2_per_mol_of_atoms": 1.23, "density_g_per_cm3": 9.1, "volume_Å3_per_atom": 21.02, "magnetic_order": "none", "formation_energy_with_spin_orbit_eV_per_atom": -0.734, "band_gap_with_spin_orbit_eV": 0.0, "states_at_fermi_level_with_spin_orbit_per_eV_per_atom": 0.52, "dimensions_of_bonding": 3, "is_polar": false, "nearest_neighbours_Å": {"Rh–Sn": 2.59, "Rh–Pd": 2.85, "La–Rh": 3.02}, "neighbours": {"La": "4 Rh at 3.02 Å, 2 Pd at 3.41 Å and 6 Sn (2 at 3.41 and 4 at 3.48 Å)", "Rh1 and Rh2": "4 Sn at 2.59 Å and 4 Rh at 2.92 Å", "Rh3": "3 Sn (1 at 2.63 and 2 at 2.85 Å), 2 Pd at 2.85 Å and 4 La at 3.02 Å", "Pd": "4 Rh at 2.85 Å, 4 Sn at 2.92 Å and 4 La at 3.41 Å [cuboctahedron]", "Sn1": "4 Rh at 2.85 Å, 4 Pd at 2.92 Å and 4 La at 3.41 Å [cuboctahedron]", "Sn2": "5 Rh (4 at 2.59 and 1 at 2.63 Å) and 4 La at 3.48 Å"}, "lowest_mixture_of_other_formulas": [{"formula": "LaRh3Sn2", "space_group": "P6mm", "share_of_atoms": 0.729, "formation_energy_eV_per_atom": -0.762, "structure_is_by_analogy": true}, {"formula": "La4Pd12Sn", "space_group": "Im-3m", "share_of_atoms": 0.121, "formation_energy_eV_per_atom": -0.85, "structure_is_from": "Alexandria"}, {"formula": "LaRhSn", "space_group": "P-62m", "share_of_atoms": 0.086, "formation_energy_eV_per_atom": -0.937, "structure_is_from": "the Materials Project"}, {"formula": "La3RhPd2Sn3", "space_group": "P-62m", "share_of_atoms": 0.064, "formation_energy_eV_per_atom": -0.993, "structure_is_from": "OQMD"}], "energy_above_that_mixture_meV_per_atom": 66}, "notes_on_the_results": {"notes": ["No lower state came from starting with parallel or opposed spins."]}, "run_times": {"relaxation_and_ground_state": ["The learned potential PET-MAD, first guess at the structure, which DFT may not use (10 atoms): 11 s on 4 vCPUs (Intel Xeon).", "r²SCAN single point, 11 runs: from 12 s (10 atoms, 144 k-points, light settings) to 78 s (20 atoms, 72 k-points, spin-polarised, light settings) on 4 vCPUs, summing to 6.1 min.", "r²SCAN single point (20 atoms, 72 k-points, spin-polarised, light settings): 88 s on 16 vCPUs (Intel Xeon).", "r²SCAN relaxation (10 atoms, 243 k-points, 6 steps): 16 s on 16 vCPUs (AMD EPYC).", "r²SCAN single point with band energies (10 atoms, 200 k-points, bands at 121 k-points): 22 s on 16 vCPUs (AMD EPYC).", "r²SCAN single point with density of states (10 atoms, 147 k-points, 1,176-point k-mesh for the density of states): 12 s on 16 vCPUs (AMD EPYC).", "r²SCAN+SOC single point with density of states (10 atoms, 147 k-points, 1,176-point k-mesh for the density of states): 41 s on 16 vCPUs (AMD EPYC).", "Together these used 73 vCPU-minutes."]}}